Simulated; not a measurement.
{"formula": "KBe4(BO3)3", "space_group": "P2/c", "property": "orbital make-up of the electronic states", "method": {"name": "r²SCAN, with Löwdin's projections of the states", "program": "our DFT code", "known_error": "In our tests on 61 crystals, our DFT code and VASP agreed within 0.05 eV on a centre and 1 point on a share nine times in ten, but another choice of orbitals often changes a share by 10 to 60% of itself, and typically moves a centre by 0.1 eV, or by 0.3 for an early metal's d and 0.7 for a metal's p."}, "notes": ["Our DFT code projects the states on free atoms' orbitals, made orthogonal by Löwdin's method, and our own script averages over energy, so counts and shares are approximate.", "A shell's centre is the mean energy of the middle 80% of its filled states, over all its element's atoms, and its marks are the means around their 10% and 90% points. Its count includes its share of the bonds, so a formally empty shell has one too.", "What a shell has below the lowest energy that is counted, as in the 2s bands of N, O and F, is left out, so its count can be short.", "Energies are from the valence-band top, and states are counted down to −12 eV, or −17 for K 3p. A shell may have gaps between its marks, so its centre is a mean and needn't be a level. Weight in a distant band can pull a mark far out, and the centre too.", "The shares of the highest filled and the lowest empty state are means over any states that are degenerate with them. Those within 0.3 eV can differ, since a flatter band nearby can outweigh that state.", "The remaining notes are on the crystal's structure and ground state.", "The gap in r²SCAN is typically 20 to 30% too narrow, by our tests."], "caution": "Some of these results are doubtful; see the notes after them.", "values": {"filled_shells": {"K 3p": {"electrons_per_atom": 6.0, "centre_eV": -11.06, "lower_mark_eV": -11.2, "upper_mark_eV": -11.0}, "B 2p": {"electrons_per_atom": 1.1, "centre_eV": -4.81, "lower_mark_eV": -6.5, "upper_mark_eV": -2.4}, "O 2p": {"electrons_per_atom": 5.0, "centre_eV": -3.29, "lower_mark_eV": -6.6, "upper_mark_eV": -0.8}}, "shares_within_0.3_eV_of_the_valence_band_top_percent": {"O 2p": 97, "B 2p": 1, "the rest": 3}, "shares_within_0.3_eV_of_the_conduction_band_bottom_percent": {"B 2p": 7, "O 2p": 4, "the rest": 89}, "shares_of_the_highest_filled_state_percent": {"O 2p": 98, "the rest": 2}, "shares_of_the_lowest_empty_state_percent": {"B 2p": 2, "O 2p": 2, "the rest": 96}}, "structure": {"cell": {"a": 6.058, "b": 4.45, "c": 11.507, "beta": 90.06}, "sites": [["K", "2e", 0, 0.2406, 0.25], ["Be", "4g", 0.2305, 0.3243, 0.5611], ["Be", "4g", 0.4798, 0.1609, 0.1271], ["B", "2f", 0.5, 0.663, 0.25], ["B", "4g", 0.1923, 0.1541, 0.9611], ["O", "2f", 0.5, 0.3528, 0.25], ["O", "4g", 0.0166, 0.2484, 0.9009], ["O", "4g", 0.287, 0.1305, 0.4415], ["O", "4g", 0.2894, 0.3224, 0.0492], ["O", "4g", 0.4002, 0.1821, 0.6617]], "relaxed_in": "r²SCAN", "starting_structure": "a measured one from the Crystallography Open Database"}, "ground_state": {"method": "r²SCAN", "program": "our DFT code", "energy_above_hull_meV_per_atom": 0, "magnetic_order": "none"}, "notes_on_the_results": {"notes": ["The highest energy at which K 3p holds most of the states is −10.95 eV, and the next band begins 3.35 eV above that.", "The rest of the states lies in shells that aren't named, such as most elements' outer s, or in no orbital, as between the atoms. At the conduction-band bottom it is so large that the named shells are a poor description. Most metals' empty p shells aren't projected on, so their neighbours' counts and shares take in part of that weight."]}, "run_times": {"this_property": ["Our DFT code, r²SCAN single point with density of states (34 atoms, 72 k-points, 585-point k-mesh for the density of states): 44 s on 16 vCPUs (AMD EPYC)."]}}